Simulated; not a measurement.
{"formula": "Mn(OH)Br", "space_group": "C2/m", "property": "Bader charges", "method": {"name": "r²SCAN+U+rVV10 (U = 1.7 eV on Mn), with Bader's analysis of the density", "program": "our DFT code", "known_error": "In our tests on over 100 crystals, our DFT code's and VASP's mean charges of an element differed by 0.01 e in the median, and by about 0.3 e at most, in perchlorates, where our DFT code's match a calculation with all the electrons."}, "notes": ["A Bader charge is not an oxidation state: in a salt it's usually smaller, and in an alloy it also counts how the atoms share the space.", "Our own script averages the atoms' charges, and gives any maximum of the density on a bond between two like atoms of a non-metal or metalloid to those atoms.", "The remaining notes are on the crystal's structure and ground state.", "In our tests on oxides of divalent Mn or Ni, the gap in r²SCAN with a U was mostly too narrow, by up to 1.8 eV.", "r²SCAN+U+rVV10 can choose the wrong magnetic order, or give one to a crystal that really has none."], "structure": {"cell": {"a": 11.917, "b": 3.613, "c": 6.136, "beta": 110.28}, "sites": [["Mn", "4i", 0.2371, 0, 0.2727], ["O", "4i", 0.3355, 0, 0.643], ["H", "4i", 0.4219, 0, 0.6913], ["Br", "4i", 0.1057, 0, 0.8178]], "relaxed_in": "r²SCAN+U+rVV10 (U = 1.7 eV on Mn)", "starting_structure": "a calculated one, made by putting other elements into a structure from the Materials Project or the Crystallography Open Database and relaxing it with the learned potential PET-OMat"}, "values": {"mean_charges_e": {"Mn": 1.48, "O": -1.35, "H": 0.59, "Br": -0.72}, "mean_basin_volumes_Å3": {"Mn": 11.3, "O": 15.2, "H": 2.6, "Br": 32.8}}, "ground_state": {"method": "r²SCAN+U+rVV10", "program": "our DFT code", "energy_above_hull_meV_per_atom": 0, "magnetic_order": "antiferromagnetic"}, "run_times": {"this_property": ["Our DFT code, r²SCAN+U+rVV10 single point with Bader charges (16 atoms, 180 k-points, spin-polarised): 43 s on 16 vCPUs (Intel Xeon)."]}}